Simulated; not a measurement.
{"series": "Ir on Zn's site in different crystals", "what_changes": "the host, in order of its band gap", "about": "These values are gathered from the members' own records, and the series may have further members that aren't given here. A pair of members is compared in the methods that have both. The methods disagree on it if two put it in opposite orders, each by more than any stated margin, and it's otherwise too close to tell if one is within that margin. Signs are counted likewise. A percentage is null where the mean size is within the margin. Agreement between methods doesn't show that they're right.", "quantities": [{"quantity": "the donor level, at which it stops being positive, in eV below the conduction-band bottom", "methods_and_checks": ["Each member is one guest atom in a supercell at one k-point, corrected for the cell's size, and usually by a larger cell in r²SCAN, which in narrow gaps has four. With VASP its structures were searched for in PBEsol and relaxed in r²SCAN, with rVV10 where that is named. The hybrids HSE06 and DD-RSH-CAM, in our DFT code, start mainly from those and from each other's, and r²SCAN's levels are set against HSE06's band edges, so the three aren't independent. Spin–orbit coupling is left out. Where an element has several sites, members may be on different ones. A value that isn't settled is left out, and the members' own records have further doubts. On 104 measured levels r²SCAN was 14% of the gap off on average, which passed our mark. It missed on 3d metals on a site and in Ge. On 105 measured levels HSE06 was 13% of the gap off on average, which passed our mark. It missed on 3d metals on a site, on interstitials and in Ge. On 98 measured levels DD-RSH-CAM was 16% of the gap off on average, which passed our mark. It missed on 3d metals on a site, on interstitials, in Ge, on single acceptors, on interstitial hydrogen and on 3d metals. The tests of the method as it's run here weren't blind: the calculation, and our rules for which values count, were refined after results on those cases had been seen, though nothing was fitted to them. In earlier blind tests against measurement, all three passed our mark on hydrogen and missed it on single donors, and r²SCAN passed it on 3d metals and missed it on single acceptors. A level in the gap is never negative, so the tally of signs says nothing here."], "members": [{"member": "ZnO (P6_3mc)", "r²SCAN": 0.38, "HSE06": 0.2, "DD-RSH-CAM": 0.82}, {"member": "ZnInGaO4 (R3m)", "note": "It isn't settled in r²SCAN and HSE06.", "DD-RSH-CAM": 0.22}, {"member": "ZnTe (F-43m)", "r²SCAN+rVV10": 1.87, "HSE06": 2.01, "DD-RSH-CAM": 2.46}, {"member": "ZnSe (F-43m)", "r²SCAN": 1.62, "HSE06": 1.76, "DD-RSH-CAM": 2.3}, {"member": "MgZn7Se8 (F-43m)", "r²SCAN": 1.66, "HSE06": 1.81, "DD-RSH-CAM": 2.39}, {"member": "Zn2SnO4 (P4_122)", "note": "A hydrogen-like model gives it in each method.", "r²SCAN": 0.03, "HSE06": 0.03, "DD-RSH-CAM": 0.03}, {"member": "MgZn3Se4 (P-43m)", "r²SCAN": 1.72, "HSE06": 1.81, "DD-RSH-CAM": 2.42}, {"member": "Zn4SeS3 (P-43m)", "r²SCAN": 2.03, "HSE06": 2.12, "DD-RSH-CAM": 2.59}, {"member": "MgZnSe2 (P-4m2)", "r²SCAN+rVV10": 1.88, "HSE06": 1.97, "DD-RSH-CAM": 2.65}, {"member": "MgZnO2 (Pmc2_1)", "r²SCAN": 1.06, "HSE06": 0.96, "DD-RSH-CAM": 1.81}, {"member": "ZnS (F-43m)", "r²SCAN": 2.3, "HSE06": 2.44, "DD-RSH-CAM": 2.92}], "agreement": {"margin": 0.05, "all methods": {"on_each_member's_sign": {"agree": 9, "disagree": 0, "too_close_to_tell": 1}, "on_each_pair's_order": {"agree": 39, "disagree": 1, "too_close_to_tell": 5}}, "HSE06 against DD-RSH-CAM": {"on_each_member's_sign": {"agree": 9, "disagree": 0, "too_close_to_tell": 1}, "on_each_pair's_order": {"agree": 39, "disagree": 1, "too_close_to_tell": 5}, "mean_difference": -0.528, "mean_absolute_difference_as_percent_of_the_mean_size": 25.9, "mean_absolute_difference_in_changes_between_members_as_percent_of_their_mean_size": 24.1}, "r²SCAN against DD-RSH-CAM": {"on_each_member's_sign": {"agree": 7, "disagree": 0, "too_close_to_tell": 1}, "on_each_pair's_order": {"agree": 26, "disagree": 0, "too_close_to_tell": 2}, "mean_difference": -0.56, "mean_absolute_difference_as_percent_of_the_mean_size": 29.3, "mean_absolute_difference_in_changes_between_members_as_percent_of_their_mean_size": 23.2}, "r²SCAN+rVV10 against DD-RSH-CAM": {"on_each_member's_sign": {"agree": 2, "disagree": 0}, "on_each_pair's_order": {"agree": 0, "disagree": 0, "too_close_to_tell": 1}, "mean_difference": -0.68, "mean_absolute_difference_as_percent_of_the_mean_size": 26.6, "mean_absolute_difference_in_changes_between_members_as_percent_of_their_mean_size": 94.7}}}, {"quantity": "the acceptor level, at which it turns negative, in eV above the valence-band top", "methods_and_checks": ["Each member is one guest atom in a supercell at one k-point, corrected for the cell's size, and usually by a larger cell in r²SCAN, which in narrow gaps has four. With VASP its structures were searched for in PBEsol and relaxed in r²SCAN, with rVV10 where that is named. The hybrids HSE06 and DD-RSH-CAM, in our DFT code, start mainly from those and from each other's, and r²SCAN's levels are set against HSE06's band edges, so the three aren't independent. Spin–orbit coupling is left out. Where an element has several sites, members may be on different ones. A value that isn't settled is left out, and the members' own records have further doubts. On 104 measured levels r²SCAN was 14% of the gap off on average, which passed our mark. It missed on 3d metals on a site and in Ge. On 105 measured levels HSE06 was 13% of the gap off on average, which passed our mark. It missed on 3d metals on a site, on interstitials and in Ge. On 98 measured levels DD-RSH-CAM was 16% of the gap off on average, which passed our mark. It missed on 3d metals on a site, on interstitials, in Ge, on single acceptors, on interstitial hydrogen and on 3d metals. The tests of the method as it's run here weren't blind: the calculation, and our rules for which values count, were refined after results on those cases had been seen, though nothing was fitted to them. In earlier blind tests against measurement, all three passed our mark on hydrogen and missed it on single donors, and r²SCAN passed it on 3d metals and missed it on single acceptors. A level in the gap is never negative, so the tally of signs says nothing here."], "members": [{"member": "ZnO (P6_3mc)", "note": "None is counted, though there may be one, in each method."}, {"member": "ZnInGaO4 (R3m)", "note": "None is counted, though there may be one, in each method."}, {"member": "ZnTe (F-43m)", "r²SCAN+rVV10": 1.35, "HSE06": 1.33, "DD-RSH-CAM": 1.55}, {"member": "ZnSe (F-43m)", "r²SCAN": 2.09, "HSE06": 2.11, "DD-RSH-CAM": 2.49}, {"member": "MgZn7Se8 (F-43m)", "r²SCAN": 2.26, "HSE06": 2.31, "DD-RSH-CAM": 2.72}, {"member": "Zn2SnO4 (P4_122)", "note": "None was found in HSE06. None is counted, though there may be one, in r²SCAN and DD-RSH-CAM."}, {"member": "MgZn3Se4 (P-43m)", "r²SCAN": 2.33, "HSE06": 2.33, "DD-RSH-CAM": 2.8}, {"member": "Zn4SeS3 (P-43m)", "r²SCAN": 2.34, "HSE06": 2.36, "DD-RSH-CAM": 2.84}, {"member": "MgZnSe2 (P-4m2)", "r²SCAN+rVV10": 2.39, "HSE06": 2.41, "DD-RSH-CAM": 2.94}, {"member": "MgZnO2 (Pmc2_1)", "r²SCAN": 3.62, "HSE06": 3.82, "DD-RSH-CAM": 5.51}, {"member": "ZnS (F-43m)", "r²SCAN": 2.56, "HSE06": 2.57, "DD-RSH-CAM": 3.09}], "agreement": {"margin": 0.05, "all methods": {"on_each_member's_sign": {"agree": 8, "disagree": 0}, "on_each_pair's_order": {"agree": 24, "disagree": 0, "too_close_to_tell": 4}}, "DD-RSH-CAM against HSE06": {"on_each_member's_sign": {"agree": 8, "disagree": 0}, "on_each_pair's_order": {"agree": 24, "disagree": 0, "too_close_to_tell": 4}, "mean_difference": 0.588, "mean_absolute_difference_as_percent_of_the_mean_size": 24.4, "mean_absolute_difference_in_changes_between_members_as_percent_of_their_mean_size": 56.7}, "r²SCAN against HSE06": {"on_each_member's_sign": {"agree": 6, "disagree": 0}, "on_each_pair's_order": {"agree": 12, "disagree": 0, "too_close_to_tell": 3}, "mean_difference": -0.05, "mean_absolute_difference_as_percent_of_the_mean_size": 1.9, "mean_absolute_difference_in_changes_between_members_as_percent_of_their_mean_size": 12.0}, "r²SCAN+rVV10 against HSE06": {"on_each_member's_sign": {"agree": 2, "disagree": 0}, "on_each_pair's_order": {"agree": 1, "disagree": 0}, "mean_difference": 0.0, "mean_absolute_difference_as_percent_of_the_mean_size": 1.1, "mean_absolute_difference_in_changes_between_members_as_percent_of_their_mean_size": 3.7}}}, {"quantity": "formation energy from the elements at 0 K, with the Fermi level in mid-gap, in eV", "methods_and_checks": ["The guest comes from its element at 0 K, and any atom that it replaces returns to its own, so no compound limits their chemical potentials. The Fermi level is in the middle of HSE06's gap, and each method has its own lowest charge there. The elements have r²SCAN's structures and magnetic orders in each method, but for weak moments and moves worth under 0.05 eV, and any change that r²SCAN found in a larger supercell is added in each. Unless it's noted otherwise, the r²SCAN and rev-vdW-DF2 values are VASP's, shifted by our DFT code's difference from it on single points in r²SCAN. The HSE06 value comes from the same code and supercells as its levels, with no dispersion forces. The rev-vdW-DF2 value comes from single points in VASP on r²SCAN's structures and spins, at each charge within 0.5 eV of the lowest in r²SCAN. HSE06's and rev-vdW-DF2's formation energies haven't been checked against measurements."], "members": [{"member": "ZnO (P6_3mc)", "note": "HSE06's value rests on elemental Ir, and a hybrid is poorly suited to a metal with partly filled d bands. The shift of VASP's values is 0.21 eV downwards.", "r²SCAN": 4.38, "HSE06": 4.36, "rev-vdW-DF2": 4.34}, {"member": "ZnInGaO4 (R3m)", "note": "HSE06's value rests on elemental Ir, and a hybrid is poorly suited to a metal with partly filled d bands.", "r²SCAN": 3.12, "HSE06": 3.04, "rev-vdW-DF2": 3.08}, {"member": "ZnTe (F-43m)", "note": "HSE06's value rests on elemental Ir, and a hybrid is poorly suited to a metal with partly filled d bands.", "r²SCAN+rVV10": 2.96, "HSE06": 2.72, "rev-vdW-DF2": 3.1}, {"member": "ZnSe (F-43m)", "note": "HSE06's value rests on elemental Ir, and a hybrid is poorly suited to a metal with partly filled d bands.", "r²SCAN": 3.55, "HSE06": 3.33, "rev-vdW-DF2": 3.78}, {"member": "MgZn7Se8 (F-43m)", "note": "HSE06's value rests on elemental Ir, and a hybrid is poorly suited to a metal with partly filled d bands.", "r²SCAN": 3.55, "HSE06": 3.33, "rev-vdW-DF2": 3.8}, {"member": "Zn2SnO4 (P4_122)", "note": "HSE06's value rests on elemental Ir, and a hybrid is poorly suited to a metal with partly filled d bands.", "r²SCAN": 1.81, "HSE06": 1.44, "rev-vdW-DF2": 1.8}, {"member": "MgZn3Se4 (P-43m)", "note": "HSE06's value rests on elemental Ir, and a hybrid is poorly suited to a metal with partly filled d bands.", "r²SCAN": 3.62, "HSE06": 3.38, "rev-vdW-DF2": 3.88}, {"member": "Zn4SeS3 (P-43m)", "note": "HSE06's value rests on elemental Ir, and a hybrid is poorly suited to a metal with partly filled d bands.", "r²SCAN": 3.62, "HSE06": 3.4, "rev-vdW-DF2": 3.86}, {"member": "MgZnSe2 (P-4m2)", "note": "HSE06's value rests on elemental Ir, and a hybrid is poorly suited to a metal with partly filled d bands.", "r²SCAN+rVV10": 3.82, "HSE06": 3.45, "rev-vdW-DF2": 4.0}, {"member": "MgZnO2 (Pmc2_1)", "note": "HSE06's value rests on elemental Ir, and a hybrid is poorly suited to a metal with partly filled d bands.", "r²SCAN": 4.83, "HSE06": 4.54, "rev-vdW-DF2": 4.94}, {"member": "ZnS (F-43m)", "note": "HSE06's value rests on elemental Ir, and a hybrid is poorly suited to a metal with partly filled d bands.", "r²SCAN": 3.64, "HSE06": 3.43, "rev-vdW-DF2": 3.87}], "agreement": {"margin": 0.1, "all methods": {"on_each_member's_sign": {"agree": 11, "disagree": 0}, "on_each_pair's_order": {"agree": 41, "disagree": 0, "too_close_to_tell": 14}}, "rev-vdW-DF2 against HSE06": {"on_each_member's_sign": {"agree": 11, "disagree": 0}, "on_each_pair's_order": {"agree": 41, "disagree": 0, "too_close_to_tell": 14}, "mean_difference": 0.366, "mean_absolute_difference_as_percent_of_the_mean_size": 11.2, "mean_absolute_difference_in_changes_between_members_as_percent_of_their_mean_size": 22.2}, "r²SCAN against HSE06": {"on_each_member's_sign": {"agree": 9, "disagree": 0}, "on_each_pair's_order": {"agree": 26, "disagree": 0, "too_close_to_tell": 10}, "mean_difference": 0.208, "mean_absolute_difference_as_percent_of_the_mean_size": 6.2, "mean_absolute_difference_in_changes_between_members_as_percent_of_their_mean_size": 12.6}, "r²SCAN+rVV10 against HSE06": {"on_each_member's_sign": {"agree": 2, "disagree": 0}, "on_each_pair's_order": {"agree": 1, "disagree": 0}, "mean_difference": 0.305, "mean_absolute_difference_as_percent_of_the_mean_size": 9.9, "mean_absolute_difference_in_changes_between_members_as_percent_of_their_mean_size": 17.8}}}]}